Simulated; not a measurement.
{"formula": "Y2HfO5", "space_group": "P2_1/c", "property": "band gap", "method": {"name": "HSE06, without phonons or spin–orbit coupling, but for the values that name the coupling", "program": "dft", "known_error": "In our tests on crystals other than halides to which it gave 4 to 6 eV, HSE06 missed 14 measured band gaps by 0.4 eV on average, nearly always too narrow, and 28 edges of absorption by as much, either way."}, "notes": ["HSE06's band edges were sought on its k-mesh, at points where the ground state's bands lie at or near their edges, and where its own levels pointed to a narrower gap. So a place that symmetry doesn't fix is usually taken from those bands, and is only rough.", "The change that spin–orbit coupling makes to the gap is from HSE06 made self-consistent with it.", "Coordinates of k are in the reciprocal axes of the conventional cell."], "caution": "The crystal's structure or ground state is in some doubt; see the notes after the results.", "values": {"band_gap_eV": 5.75, "gap_type": "indirect", "valence_top_at": "near k = (0.17, 0, 0.39)", "conduction_bottom_at": "zone-boundary point k = (0, 0.5, 0)", "least_direct_gap_eV": 5.86, "least_direct_gap_at": "near k = (0, 0.41, 0)", "band_gap_with_spin_orbit_eV": 5.75, "least_direct_gap_with_spin_orbit_eV": 5.86}, "structure": {"cell": {"a": 9.519, "b": 7.123, "c": 6.472, "beta": 105.47}, "sites": [["Y", "4e", 0.0273, 0.1262, 0.2415], ["Y", "4e", 0.355, 0.1293, 0.04], ["Hf", "4e", 0.316, 0.6108, 0.06], ["O", "4e", 0.1023, 0.6312, 0.9896], ["O", "4e", 0.1101, 0.1111, 0.9346], ["O", "4e", 0.2806, 0.1012, 0.3458], ["O", "4e", 0.3315, 0.6714, 0.3794], ["O", "4e", 0.4549, 0.1023, 0.743]], "relaxed_in": "r²SCAN", "starting_structure": "a calculated one from the Materials Project"}, "ground_state": {"method": "r²SCAN", "program": "dft", "energy_above_hull_meV_per_atom": 97, "band_gap_eV": 4.67, "band_gap_with_spin_orbit_eV": 4.67, "magnetic_order": "none"}, "notes_on_the_results": {"notes": ["The remaining notes are on the crystal's structure and ground state.", "Another structure of this formula, one from the Materials Project in space group Pnma, lies 65 meV per atom below the crystal."]}, "run_times": {"this_property": ["HSE06 single point with band energies, 2 runs (32 atoms, 12 k-points): 21 s (bands at 2 k-points) and 29 s (bands at 8 k-points) on 16 vCPUs (AMD EPYC).", "HSE06+SOC single point with band energies (32 atoms, 12 k-points, bands at 2 k-points): 2.0 min on 32 vCPUs (AMD EPYC).", "Together these used 78 vCPU-minutes."]}}